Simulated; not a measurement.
{"case": "Cu as an interstitial at the interface of Si₀.₅Ge₀.₅ on Si(111)", "method": "The results below are calculated by density functional theory, and not measured. Each follows the name of its functional. The learned potential PET-MAD relaxed 205 starting structures. From its lowest, the roomiest holes, forms found in other regions and displacements of the best, r²SCAN in our DFT code (PAW, 500 eV, Gaussian smearing of 0.1 eV) relaxed 54 to 0.02 eV/Å on a shifted 3×3 k-mesh, and gave the listed sites' values on 9×9. The cell keeps the clean superlattice's size. HSE06, also in our DFT code, ran on the whole cell at r²SCAN's structures. Its value is its difference from r²SCAN on 3×3, added to r²SCAN's. Taking that on 2×2 instead moves the energies and shifts that are given by up to 0.01 eV. Band edges are the bulk crystal's in the same functional, placed in the cell by the potential at its atoms. For the lower density, only each region's lowest site, and any undistorted rival of a distorted one, were relaxed again by r²SCAN in a wider cell, with spin where they had it and values on 4×4. The meshes leave a change of under about 0.03 eV between the densities unresolved. A site has spin only where a moment is given. Nothing has spin–orbit coupling.", "check_against_measurements": "Eight partition energies, of B, P and As between Si or Ge and SiGe and of Be and Zn at junctions on GaAs and InP, were compared with values worked out from measured concentrations, after scaling to the measured alloy where that differed. r²SCAN had the preferred side right in all eight and missed them by 0.05 eV (root mean square), and HSE06 by 0.07 eV, against 0.12 eV for guessing no preference. Arsenic was tested only against Ge, and the values on Si are means over two ordered alloys, of which that with 25% Ge gave P no preference. No measurement tested the segregation energies to the interface itself, the shifts, the offsets, any interstitial, any other dopant or host, or any other sort of junction.", "numerical_checks": "In 13 cases at such junctions, r²SCAN single points in VASP came within 0.02 eV of our DFT code's for one segregation energy each and any shift, and a finer k-mesh moved those by up to 0.02 eV. A longer search found no lower site for that energy. In eight more, with Li, Na, Cu, Br, Tl, Pb, Sc and Cd, r²SCAN in VASP came within 0.03 eV.", "limits": "This is one ordered interface at 0 K, with one dopant atom in each cell. It has no steps, dislocations, vacancies, clusters or second phases, which can dominate a real sample, and nothing tests whether so much of the dopant would dissolve.", "interface": "Calculated figures here are r²SCAN's, unless another method is named. The cell is a coherent (111) superlattice of 28 Å of Si and 29 Å of Si₀.₅Ge₀.₅, in the diamond structure, at r²SCAN's lattice constant of Si (a = 5.444 Å). The Si₀.₅Ge₀.₅ is compressed by 1.9% in the plane. The Si₀.₅Ge₀.₅ is an ordered stand-in for the random alloy, in which every atom has two Ge and two Si neighbours. The interfaces lie between bilayers. The atoms and the period were relaxed in r²SCAN from the ideal lattice's sites. No intermixed or stepped interface was tried, and there are no dislocations.", "definitions": "The segregation energy is that of the cell with Cu on the lowest site found at the interface, less that with it on the lowest found in one side's interior, both as an interstitial. It is negative where the dopant prefers the interface, which reaches from about 3.1 Å under the boundary to 3.2 Å over it. The boundary is the height at which Si, below, meets Si₀.₅Ge₀.₅. The energies in sites count from that lowest site at the interface. Every cell is neutral and has one dopant, so in an interior too the dopants form a sheet. Its carriers can pass to the other side, 1 to 2 nm away, so that reference isn't a bulk crystal's at a set Fermi level. The shift is the rise that the dopant gives to the bands of Si₀.₅Ge₀.₅ against those of Si, from the electrostatic potential at each side's deep atoms, followed along its slope to the boundary. Only one of the cell's two interfaces is doped. An offset is the edge of Si₀.₅Ge₀.₅ less that of Si. Cu was also tried in place of Ge or Si, with DFT only where the potential put that near the lowest. Sites that replace different atoms are compared at the chemical potentials that the crystals Si and SiGe set.", "warnings": ["The alloy is one ordered arrangement. In r²SCAN two such alloys on Si departed from a steady trend with Ge by about 0.1 eV in the conduction offset and 0.06 eV in donors' energies, so smaller values needn't have a random alloy's sign.", "Some of these results are doubtful; see the notes after them."], "dopant_density_in_1e14_per_cm2": 1.95, "segregation_energy_eV": {"from the interior of Si": {"r2SCAN": 0.0, "HSE06": 0.0}, "from the interior of Si₀.₅Ge₀.₅": {"r2SCAN": -0.25, "HSE06": -0.2}}, "band_offset_shift_eV": {"r2SCAN": null, "HSE06": null}, "lowest_site_at_the_interface": {"relaxed_in": "r2SCAN", "place": "the interface", "sort": "as an interstitial", "height_over_the_boundary_A": -3.6, "neighbours": "10 Si at 2.39 to 2.78 Å"}, "partition_energy_eV": {"inside Si₀.₅Ge₀.₅ less inside Si": {"r2SCAN": 0.25, "HSE06": 0.2}}, "band_offsets_eV": {"r2SCAN": {"clean": {"valence": 0.41, "conduction": 0.07}}, "HSE06": {"clean": {"valence": 0.45, "conduction": 0.04}}}, "at_a_lower_density_in_r2SCAN": {"dopant_density_in_1e14_per_cm2": 0.65, "segregation_energy_eV": {"from the interior of Si": 0.0, "from the interior of Si₀.₅Ge₀.₅": -0.25}, "band_offset_shift_eV": null, "neighbours_at_the_interface": "10 Si at 2.41 to 2.78 Å"}, "over_all_sorts_of_site_in_r2SCAN": {"lowest_sort": {"at the interface": "as an interstitial", "inside Si": "as an interstitial", "inside Si₀.₅Ge₀.₅": "in place of Si"}, "segregation_energy_eV": {"from the interior of Si": 0.0, "from the interior of Si₀.₅Ge₀.₅": 0.03}, "band_offset_shift_eV": null}, "sites": [{"relaxed_in": "r2SCAN", "place": "the interior of Si", "sort": "as an interstitial", "height_over_the_boundary_A": -15.4, "neighbours": "10 Si at 2.40 to 2.77 Å", "counts_as_the_interface": false, "energy_eV": {"r2SCAN": 0.0}}, {"relaxed_in": "r2SCAN", "place": "the interior of Si", "sort": "as an interstitial", "height_over_the_boundary_A": -12.2, "neighbours": "10 Si at 2.40 to 2.77 Å", "counts_as_the_interface": false, "energy_eV": {"r2SCAN": 0.0, "HSE06": 0.0}}, {"relaxed_in": "r2SCAN", "place": "the interface", "sort": "as an interstitial", "height_over_the_boundary_A": -3.6, "neighbours": "10 Si at 2.39 to 2.78 Å", "counts_as_the_interface": true, "energy_eV": {"r2SCAN": 0.0, "HSE06": 0.0}, "band_offset_shift_eV": {"r2SCAN": null, "HSE06": null}}, {"relaxed_in": "r2SCAN", "place": "the interface", "sort": "as an interstitial", "height_over_the_boundary_A": -2.8, "neighbours": "10 Si at 2.39 to 2.80 Å", "counts_as_the_interface": true, "energy_eV": {"r2SCAN": 0.04}, "band_offset_shift_eV": {"r2SCAN": null}}, {"relaxed_in": "r2SCAN", "place": "the interface", "sort": "as an interstitial", "height_over_the_boundary_A": -2.8, "neighbours": "10 Si at 2.40 to 2.77 Å", "counts_as_the_interface": true, "energy_eV": {"r2SCAN": 0.02, "HSE06": 0.02}, "band_offset_shift_eV": {"r2SCAN": null, "HSE06": null}}, {"relaxed_in": "r2SCAN", "place": "the interface", "sort": "as an interstitial", "height_over_the_boundary_A": -0.4, "neighbours": "9 Si at 2.38 to 2.78 Å and 1 Ge at 2.83 Å", "counts_as_the_interface": true, "energy_eV": {"r2SCAN": 0.04}, "band_offset_shift_eV": {"r2SCAN": null}}, {"relaxed_in": "r2SCAN", "place": "the interior of Si₀.₅Ge₀.₅", "sort": "as an interstitial", "height_over_the_boundary_A": 13.2, "neighbours": "4 Si at 2.35 to 2.63 Å and 3 Ge at 2.44 to 2.64 Å", "counts_as_the_interface": false, "energy_eV": {"r2SCAN": 0.25}}, {"relaxed_in": "r2SCAN", "place": "the interior of Si₀.₅Ge₀.₅", "sort": "in place of Ge", "height_over_the_boundary_A": 14.0, "neighbours": "2 Si at 2.28 to 2.29 Å and 2 Ge at 2.38 to 2.43 Å", "replaces_atom": 106, "counts_as_the_interface": false, "energy_eV": {"r2SCAN": 0.02}}, {"relaxed_in": "r2SCAN", "place": "the interior of Si₀.₅Ge₀.₅", "sort": "in place of Si", "height_over_the_boundary_A": 14.0, "neighbours": "2 Si at 2.28 to 2.31 Å and 2 Ge at 2.37 to 2.38 Å", "replaces_atom": 105, "counts_as_the_interface": false, "energy_eV": {"r2SCAN": -0.03}}, {"relaxed_in": "r2SCAN", "place": "the interior of Si₀.₅Ge₀.₅", "sort": "as an interstitial", "height_over_the_boundary_A": 15.9, "neighbours": "4 Si at 2.35 to 2.62 Å and 3 Ge at 2.44 to 2.63 Å", "counts_as_the_interface": false, "energy_eV": {"r2SCAN": 0.25, "HSE06": 0.2}}], "change_in_an_electrons_potential_energy": {"about": "In r²SCAN, with the dopant on that lowest site: the median over the other atoms in slices of 4 Å, against the deep atoms of Si.", "height_over_the_boundary_A": [-27, -22, -17, -14, -10, -6, -2, 2, 6, 10, 15, 18, 22, 26], "eV": [0.04, 0.04, 0.03, 0.02, -0.02, -0.21, -0.19, -0.1, -0.05, -0.02, 0.0, 0.01, 0.02, 0.03]}, "why_null": ["For r²SCAN's shift, HSE06's shift, the lower density's shift, the shift over all sorts of site and a shift in sites: the doped cell has a partly filled band or bent bands, so that the shift depends on where it's read."], "structures": {"about": "Cartesian positions in Å, both relaxed in r²SCAN. The doped one has the lowest site at the interface, and began from PET-MAD's relaxed structure. Atoms count from 1.", "cell": [[7.6995, 0.0, 0.0], [-3.8497, 6.668, 0.0], [0.0, 0.0, 57.3353]], "boundary_z": 27.82, "clean": ["Si 3.849 0.006 0.681", "Si -1.934 3.334 0.719", "Si 1.935 3.334 0.684", "Si 0.000 -0.005 0.722", "Si 0.005 2.226 1.476", "Si -1.918 5.559 1.490", "Si 1.918 5.554 1.479", "Si 3.846 2.219 1.494", "Si 0.002 2.225 3.837", "Si -1.921 5.558 3.847", "Si 1.920 5.555 3.838", "Si 3.847 2.220 3.849", "Si 1.923 1.111 4.634", "Si 5.777 1.110 4.624", "Si 3.849 4.446 4.624", "Si 0.001 4.444 4.634", "Si 1.923 1.111 6.990", "Si 5.776 1.111 6.983", "Si 3.849 4.446 6.983", "Si 0.000 4.444 6.989", "Si 3.850 0.000 7.771", "Si -1.926 3.333 7.771", "Si 1.926 3.334 7.774", "Si -0.001 -0.001 7.773", "Si 3.849 0.000 10.129", "Si -1.926 3.333 10.129", "Si 1.925 3.334 10.131", "Si -0.001 -0.001 10.130", "Si -0.001 2.222 10.915", "Si -1.925 5.556 10.915", "Si 1.924 5.556 10.916", "Si 3.849 2.222 10.916", "Si -0.001 2.222 13.273", "Si -1.926 5.556 13.273", "Si 1.924 5.556 13.273", "Si 3.849 2.222 13.273", "Si 1.924 1.111 14.059", "Si 5.774 1.111 14.059", "Si 3.849 4.445 14.059", "Si -0.001 4.445 14.059", "Si 1.924 1.111 16.417", "Si 5.773 1.111 16.415", "Si 3.848 4.445 16.417", "Si -0.001 4.445 16.416", "Si 3.849 -0.001 17.203", "Si -1.925 3.333 17.201", "Si 1.923 3.334 17.203", "Si -0.002 0.000 17.202", "Si 3.849 -0.001 19.561", "Si -1.926 3.333 19.558", "Si 1.922 3.334 19.561", "Si -0.003 0.000 19.558", "Si -0.002 2.221 20.348", "Si -1.928 5.556 20.342", "Si 1.925 5.556 20.349", "Si 3.849 2.223 20.343", "Si -0.003 2.221 22.707", "Si -1.929 5.556 22.698", "Si 1.925 5.557 22.708", "Si 3.849 2.224 22.698", "Si 1.928 1.109 23.485", "Si 5.769 1.112 23.493", "Si 3.851 4.442 23.494", "Si -0.004 4.447 23.483", "Si 1.929 1.109 25.842", "Si 5.766 1.114 25.853", "Si 3.852 4.442 25.856", "Si -0.006 4.449 25.838", "Si 3.848 -0.005 26.650", "Si -1.917 3.334 26.647", "Si 1.914 3.334 26.613", "Si -0.001 0.005 26.610", "Si 3.831 -0.016 29.013", "Si -1.897 3.345 29.009", "Ge 1.891 3.325 29.007", "Ge 0.019 0.018 29.002", "Si -0.025 2.229 29.863", "Si -1.913 5.544 29.814", "Ge 1.910 5.573 29.867", "Ge 3.872 2.216 29.812", "Si -0.023 2.210 32.226", "Ge -1.953 5.546 32.211", "Si 1.948 5.569 32.261", "Ge 3.871 2.238 32.247", "Ge 1.904 1.124 33.081", "Si 5.791 1.102 33.052", "Si 3.832 4.455 33.085", "Ge 0.017 4.436 33.043", "Si 1.944 1.122 35.480", "Ge 5.750 1.103 35.447", "Si 3.831 4.435 35.451", "Ge 0.018 4.459 35.477", "Si 3.830 0.011 36.308", "Ge -1.947 3.348 36.316", "Si 1.943 3.324 36.272", "Ge 0.019 -0.010 36.275", "Si 3.829 -0.010 38.675", "Si -1.906 3.345 38.712", "Ge 1.901 3.325 38.669", "Ge 0.019 0.013 38.708", "Si -0.018 2.234 39.535", "Si -1.905 5.547 39.502", "Ge 1.901 5.570 39.541", "Ge 3.868 2.212 39.504", "Si -0.020 2.213 41.903", "Ge -1.947 5.548 41.898", "Si 1.943 5.567 41.938", "Ge 3.868 2.235 41.936", "Ge 1.901 1.125 42.769", "Si 5.795 1.101 42.729", "Si 3.832 4.457 42.762", "Ge 0.018 4.434 42.732", "Si 1.943 1.122 45.165", "Ge 5.753 1.102 45.126", "Si 3.831 4.436 45.129", "Ge 0.019 4.457 45.165", "Si 3.831 0.012 45.989", "Ge -1.949 3.347 45.998", "Si 1.946 3.323 45.955", "Ge 0.019 -0.012 45.961", "Si 3.830 -0.009 48.356", "Si -1.907 3.344 48.395", "Ge 1.905 3.324 48.351", "Ge 0.020 0.011 48.393", "Si -0.016 2.235 49.214", "Si -1.903 5.546 49.187", "Ge 1.900 5.569 49.220", "Ge 3.868 2.210 49.191", "Si -0.018 2.214 51.580", "Ge -1.943 5.547 51.586", "Si 1.942 5.566 51.615", "Ge 3.868 2.233 51.625", "Ge 1.897 1.125 52.456", "Si 5.800 1.098 52.406", "Si 3.830 4.459 52.439", "Ge 0.023 4.431 52.422", "Si 1.938 1.123 54.853", "Ge 5.762 1.098 54.800", "Si 3.825 4.440 54.803", "Ge 0.024 4.452 54.857", "Si 3.834 0.016 55.653", "Ge -1.958 3.345 55.661", "Si 1.955 3.322 55.658", "Ge 0.020 -0.018 55.666"], "doped": ["Si 3.910 -0.037 0.667", "Si -1.873 3.291 0.705", "Si 1.996 3.291 0.670", "Si 0.061 -0.048 0.708", "Si 0.066 2.184 1.460", "Si -1.857 5.516 1.475", "Si 1.979 5.512 1.463", "Si 3.907 2.176 1.478", "Si 0.063 2.183 3.820", "Si -1.860 5.516 3.830", "Si 1.981 5.512 3.821", "Si 3.908 2.178 3.832", "Si 1.984 1.069 4.615", "Si 5.838 1.068 4.605", "Si 3.910 4.404 4.605", "Si 0.062 4.401 4.615", "Si 1.984 1.069 6.969", "Si 5.836 1.069 6.963", "Si 3.910 4.404 6.963", "Si 0.061 4.402 6.970", "Si 3.911 -0.042 7.750", "Si -1.865 3.291 7.749", "Si 1.987 3.292 7.752", "Si 0.060 -0.043 7.750", "Si 3.911 -0.042 10.106", "Si -1.866 3.291 10.106", "Si 1.986 3.292 10.108", "Si 0.060 -0.043 10.105", "Si 0.060 2.179 10.889", "Si -1.865 5.514 10.889", "Si 1.986 5.515 10.890", "Si 3.910 2.180 10.893", "Si 0.061 2.179 13.245", "Si -1.865 5.515 13.245", "Si 1.987 5.515 13.245", "Si 3.910 2.180 13.249", "Si 1.985 1.068 14.032", "Si 5.836 1.068 14.031", "Si 3.911 4.403 14.032", "Si 0.062 4.402 14.024", "Si 1.985 1.068 16.390", "Si 5.836 1.068 16.387", "Si 3.911 4.403 16.390", "Si 0.062 4.403 16.377", "Si 3.912 -0.047 17.167", "Si -1.859 3.292 17.165", "Si 1.983 3.293 17.169", "Si 0.061 -0.043 17.175", "Si 3.912 -0.052 19.523", "Si -1.854 3.295 19.520", "Si 1.979 3.295 19.524", "Si 0.059 -0.042 19.532", "Si 0.062 2.179 20.319", "Si -1.865 5.513 20.313", "Si 1.987 5.513 20.320", "Si 3.914 2.180 20.258", "Si 0.068 2.189 22.679", "Si -1.850 5.506 22.668", "Si 1.981 5.503 22.679", "Si 3.925 2.179 22.601", "Si 2.040 1.088 23.450", "Si 5.809 1.083 23.468", "Si 3.919 4.354 23.463", "Si 0.062 4.402 23.477", "Si 2.006 1.071 25.834", "Si 5.822 1.074 25.852", "Si 3.917 4.385 25.850", "Si 0.058 4.404 25.831", "Si 3.913 -0.054 26.652", "Si -1.849 3.290 26.649", "Si 1.976 3.291 26.611", "Si 0.065 -0.041 26.657", "Si 3.899 -0.060 29.012", "Si -1.831 3.299 29.009", "Ge 1.958 3.280 29.005", "Ge 0.089 -0.027 29.061", "Si 0.042 2.198 29.877", "Si -1.831 5.491 29.827", "Ge 1.966 5.522 29.880", "Ge 3.938 2.171 29.812", "Si 0.042 2.170 32.236", "Ge -1.884 5.501 32.222", "Si 2.012 5.525 32.272", "Ge 3.936 2.194 32.249", "Ge 1.970 1.081 33.085", "Si 5.856 1.059 33.056", "Si 3.898 4.411 33.089", "Ge 0.084 4.393 33.060", "Si 2.010 1.079 35.484", "Ge 5.815 1.060 35.450", "Si 3.896 4.391 35.454", "Ge 0.084 4.415 35.491", "Si 3.896 -0.031 36.314", "Ge -1.883 3.304 36.321", "Si 2.010 3.279 36.278", "Ge 0.084 -0.054 36.277", "Si 3.895 -0.052 38.679", "Si -1.841 3.301 38.716", "Ge 1.968 3.280 38.673", "Ge 0.084 -0.031 38.709", "Si 0.047 2.191 39.536", "Si -1.840 5.503 39.503", "Ge 1.967 5.526 39.542", "Ge 3.933 2.168 39.509", "Si 0.045 2.170 41.902", "Ge -1.883 5.504 41.898", "Si 2.008 5.524 41.938", "Ge 3.933 2.191 41.939", "Ge 1.965 1.081 42.768", "Si 5.859 1.057 42.728", "Si 3.896 4.414 42.761", "Ge 0.083 4.391 42.731", "Si 2.007 1.078 45.163", "Ge 5.817 1.058 45.124", "Si 3.894 4.393 45.127", "Ge 0.082 4.414 45.162", "Si 3.895 -0.031 45.985", "Ge -1.885 3.304 45.994", "Si 2.009 3.280 45.951", "Ge 0.083 -0.055 45.958", "Si 3.892 -0.052 48.351", "Si -1.844 3.301 48.390", "Ge 1.967 3.280 48.345", "Ge 0.083 -0.033 48.389", "Si 0.046 2.192 49.207", "Si -1.840 5.503 49.181", "Ge 1.963 5.525 49.213", "Ge 3.931 2.167 49.185", "Si 0.044 2.171 51.572", "Ge -1.881 5.504 51.578", "Si 2.004 5.523 51.607", "Ge 3.930 2.189 51.617", "Ge 1.959 1.082 52.446", "Si 5.862 1.055 52.396", "Si 3.892 4.416 52.429", "Ge 0.085 4.388 52.412", "Si 1.999 1.080 54.842", "Ge 5.823 1.055 54.789", "Si 3.887 4.397 54.791", "Ge 0.085 4.409 54.846", "Si 3.895 -0.026 55.641", "Ge -1.897 3.302 55.648", "Si 2.017 3.279 55.645", "Ge 0.082 -0.060 55.654", "Cu -3.759 6.620 24.234"]}, "notes_on_the_results": {"warnings": ["Inside Si₀.₅Ge₀.₅, r²SCAN puts Cu 0.28 eV lower in place of Si, so the main value from there isn't counted from its lowest site."]}, "run_times": ["r²SCAN relaxation in our DFT code, 55 runs (144 to 145 atoms): 94 to 492 s each on 16 vCPUs (AMD EPYC, Intel Xeon).", "search of the dopant's sites with the learned potential PET-MAD (144 atoms): 426 s on 16 vCPUs (AMD EPYC).", "r²SCAN single point in our DFT code, 19 runs (2 to 145 atoms): 4 to 228 s each on 16 vCPUs (AMD EPYC, Intel Xeon).", "r²SCAN single point in our DFT code, 11 runs (144 to 145 atoms): 152 to 388 s each on 32 vCPUs (AMD EPYC).", "HSE06 single point in our DFT code, 5 runs (144 to 145 atoms): 124 to 237 s each on 32 vCPUs (AMD EPYC).", "HSE06 single point in our DFT code, 5 runs (144 to 145 atoms): 98 to 155 s each on 16 vCPUs (AMD EPYC).", "r²SCAN relaxation in our DFT code, 4 runs (432 to 433 atoms): 217 to 531 s each on 32 vCPUs (AMD EPYC).", "r²SCAN single point in our DFT code, 4 runs (432 to 433 atoms): 240 to 505 s each on 60 vCPUs (AMD EPYC, Intel Xeon).", "r²SCAN band edges of a bulk crystal in our DFT code, 4 runs (2 to 8 atoms): 4 to 33 s each on 16 vCPUs (AMD EPYC).", "HSE06 band edges of a bulk crystal in our DFT code, 2 runs (2 to 8 atoms): 6 to 48 s each on 16 vCPUs (AMD EPYC)."]}